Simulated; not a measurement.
{"material": "TiN(001) on LiYF₄(112) (scheelite structure)", "family": "metal films on oxides and halides", "design": {"metal": "TiN(001)", "substrate": "LiYF4(112)"}, "interface": "TiN(001) on LiYF₄(112) (scheelite structure)", "metal_structure": "rock salt", "model": "A clean film on a clean face, at 0 K. It is strained to a common cell with at least six of its atoms to a layer, and never to a smaller one or a multiple of that, even where the two lattices match, so it usually meets the face at many different sites. The work of adhesion is the work to part them, or twice the metal's surface energy if that is less. The contact angle follows from it by the Young–Dupré equation.", "method": "r²SCAN+rVV10 with PAW at 450 eV, in the DFT code. The learned potential PET-MAD searched for the face's reconstruction and the film's placing, and DFT relaxed the lowest that it found, with the ceramic's lower half held and the film's outer layers rigid. There is no dipole correction. Each material's crystal and surface energy, and an insulator's band edges, were calculated once beforehand, and aren't among this design's timed runs.", "check_against_measurements": {"summary": "The work of adhesion was compared with published wetting, mostly read at second hand (Harding 1970, Ogino 1973, Li 1992, Gladkikh 2015, and others). Nearly all is of liquid drops, whose works were divided by 0.78, the median ratio of the liquids' measured tensions to the calculated surface energies. On 46 pairs, changes were 0.73 J/m² off, against 0.84 for predicting none, but changes of substrate alone were no better than predicting none, and Fe, Co and Ni on silica came out about 1 J/m² too low. So the least change is supported only for a change of metal. A single contact angle, fitted to all pairs, does better, at 0.60. Pairs that reacted in the laboratory were left out, though some are allowed here, such as Ti on MgO. The angle was not scored, and the height and the barrier are unchecked. Three pairs that were found later, on Y₂O₃ and BaTiO₃, were missed by 0.4 to 0.6 J/m², and leave those figures nearly as they are. Only 16 of the listed crystals were compared, so the rest are unchecked, as are films of Sb, Bi and compounds.", "properties": {"work of adhesion": {"bar": "missed, with an error in a change of 0.73 J/m² where at most 0.45 was allowed, and 73% of signs right where 80% were needed", "least_change_taken_as_resolved": "0.8 J/m²"}}, "failed": {"a work of adhesion's change between two substrates": "an error in a change of 0.68 J/m², against a bar of 0.45 and 0.60 for predicting no change"}}, "warnings": ["The film is perfectly ordered, and none of its elements is let gather at a face. Its contact angle is only formal."], "work_of_adhesion_J_per_m2": 0.64, "work_to_part_J_per_m2": 0.64, "work_to_part_before_sides_relax_J_per_m2": 1.08, "work_to_part_by_PET_MAD_J_per_m2": 0.44, "given_back_as_sides_relax_J_per_m2": {"film": 0.12, "ceramic": 0.32}, "contact_angle_degrees": 130, "metal_surface_energy_J_per_m2": 1.78, "ceramic_surface_energy_mean_of_both_faces_J_per_m2": 0.75, "first_layer_above_highest_ceramic_atom_angstrom": 1.96, "first_layer_to_nearest_ceramic_atom": {"N–F": {"least_angstrom": 2.57, "mean_angstrom": 2.79, "film_atoms": 16, "film_atoms_near_the_least": 12, "near_means_within_angstrom": 0.35}, "N–Li": {"least_angstrom": 3.08, "mean_angstrom": 3.71, "film_atoms": 16, "film_atoms_near_the_least": 6, "near_means_within_angstrom": 0.35}, "N–Y": {"least_angstrom": 2.63, "mean_angstrom": 3.6, "film_atoms": 16, "film_atoms_near_the_least": 4, "near_means_within_angstrom": 0.35}, "Ti–F": {"least_angstrom": 2.1, "mean_angstrom": 2.69, "film_atoms": 16, "film_atoms_near_the_least": 9, "near_means_within_angstrom": 0.35}, "Ti–Li": {"least_angstrom": 3.2, "mean_angstrom": 3.71, "film_atoms": 16, "film_atoms_near_the_least": 6, "near_means_within_angstrom": 0.35}, "Ti–Y": {"least_angstrom": 3.39, "mean_angstrom": 3.7, "film_atoms": 16, "film_atoms_near_the_least": 11, "near_means_within_angstrom": 0.35}}, "in_the_top_angstrom_of_a_cell_of_the_bare_face": "4 F", "area_angstrom2": 140.8, "film_principal_strains": [0.0481, -0.0595], "angle_as_laid_between_film_shortest_in_plane_bond_and_face_shortest_repeat_degrees": 24.2, "k_mesh": [3, 2, 1], "electron_barrier_with_HSE06_edges_eV": 2.75, "ceramic_HSE06_gap_on_its_mesh_eV": 10.41, "barrier_range_over_the_middle_atoms_eV": 0.88, "barrier_definition": "The bulk's HSE06 conduction edge, lined up on the electrostatic potential at the slab's middle atoms, less the slab's r²SCAN+rVV10 Fermi level. The range is the span of those atoms' line-ups. That span is between single sites of a thin, relaxed slab, and isn't the mean's error. In 173 test designs the innermost atoms alone moved the mean by at most about 0.25 eV.", "bulk_HSE06_and_r2SCAN_edges_seconds_on_16_CPUs": 134, "crystals": ["LiYF₄ is indexed in I41/a, with a = 5.135 Å, c = 10.692 Å, as DFT relaxed it. It started from the Crystallography Open Database's entry 2001129, which PET-MAD relaxed first."], "structure_relaxed_by_PET_MAD": {"cell_angstrom": [[-7.261, 6.462, 0.0], [-7.261, -12.925, 0.0], [0.0, 0.0, 27.752]], "elements": ["F", "F", "F", "F", "F", "F", "F", "F", "F", "F", "F", "F", "Li", "Li", "Li", "Li", "Li", "Li", "Y", "Y", "Y", "Y", "Y", "Y", "F", "F", "F", "F", "F", "F", "F", "F", "F", "F", "F", "F", "F", "F", "F", "F", "F", "F", "F", "F", "F", "F", "F", "F", "Li", "Li", "Li", "Li", "Li", "Li", "Y", "Y", "Y", "Y", "Y", "Y", "F", "F", "F", "F", "F", "F", "F", "F", "F", "F", "F", "F", "F", "F", "F", "F", "F", "F", "F", "F", "F", "F", "F", "F", "Li", "Li", "Li", "Li", "Li", "Li", "Y", "Y", "Y", "Y", "Y", "Y", "F", "F", "F", "F", "F", "F", "F", "F", "F", "F", "F", "F", "Ti", "Ti", "Ti", "Ti", "Ti", "Ti", "Ti", "Ti", "Ti", "Ti", "Ti", "Ti", "Ti", "Ti", "Ti", "Ti", "N", "N", "N", "N", "N", "N", "N", "N", "N", "N", "N", "N", "N", "N", "N", "N", "Ti", "Ti", "Ti", "Ti", "Ti", "Ti", "Ti", "Ti", "Ti", "Ti", "Ti", "Ti", "Ti", "Ti", "Ti", "Ti", "N", "N", "N", "N", "N", "N", "N", "N", "N", "N", "N", "N", "N", "N", "N", "N", "Ti", "Ti", "Ti", "Ti", "Ti", "Ti", "Ti", "Ti", "Ti", "Ti", "Ti", "Ti", "Ti", "Ti", "Ti", "Ti", "N", "N", "N", "N", "N", "N", "N", "N", "N", "N", "N", "N", "N", "N", "N", "N", "Ti", "Ti", "Ti", "Ti", "Ti", "Ti", "Ti", "Ti", "Ti", "Ti", "Ti", "Ti", "Ti", "Ti", "Ti", "Ti", "N", "N", "N", "N", "N", "N", "N", "N", "N", "N", "N", "N", "N", "N", "N", "N"], "positions_angstrom": [[-8.459, -5.653, 5.5], [-1.198, 0.809, 5.5], [-8.459, 0.809, 5.5], [-12.896, -5.433, 5.938], [-5.635, 1.029, 5.938], [-5.635, -5.433, 5.938], [-10.982, -1.295, 5.834], [-10.982, -7.757, 5.834], [-3.721, -1.295, 5.834], [-7.106, -8.415, 6.214], [-7.106, 4.51, 6.214], [-7.106, -1.952, 6.214], [-5.363, -7.232, 6.499], [-12.624, -7.232, 6.499], [-5.363, -0.77, 6.499], [-10.995, -4.193, 6.659], [-3.734, 2.269, 6.659], [-3.734, -4.193, 6.659], [-9.093, -0.933, 6.69], [-9.093, -7.395, 6.69], [-1.832, -0.933, 6.69], [-7.234, -4.217, 6.705], [-7.234, -10.68, 6.705], [-7.234, 2.245, 6.705], [-9.295, -3.234, 6.669], [-9.295, -9.696, 6.669], [-2.033, -3.234, 6.669], [-12.498, -3.502, 7.533], [-5.236, 2.961, 7.533], [-5.236, -3.502, 7.533], [-10.359, -5.683, 7.56], [-3.098, 0.779, 7.56], [-10.359, 0.779, 7.56], [-7.612, -6.054, 7.892], [-7.612, -12.516, 7.892], [-7.612, 0.409, 7.892], [-5.026, -7.472, 8.483], [-12.287, -7.472, 8.483], [-5.026, -1.01, 8.483], [-9.491, -1.293, 8.842], [-9.491, -7.755, 8.842], [-2.23, -1.293, 8.842], [-7.491, -3.393, 8.804], [-7.491, -9.855, 8.804], [-7.491, 3.07, 8.804], [-10.683, -3.844, 9.544], [-3.422, 2.619, 9.544], [-3.422, -3.844, 9.544], [-9.077, -2.888, 9.684], [-9.077, -9.35, 9.684], [-1.815, -2.888, 9.684], [-7.261, -6.119, 9.683], [-7.261, -12.582, 9.683], [-7.261, 0.343, 9.683], [-5.446, -9.35, 9.684], [-5.446, 3.574, 9.684], [-5.446, -2.888, 9.684], [-10.892, -6.119, 9.683], [-3.631, 0.343, 9.683], [-3.631, -6.119, 9.683], [-12.907, -5.212, 10.052], [-5.672, 1.314, 9.878], [-5.661, -5.172, 9.942], [-8.862, -5.776, 10.649], [-1.686, 0.78, 10.656], [-8.895, 0.77, 10.654], [-6.83, -7.812, 10.558], [-6.961, 5.193, 10.516], [-6.882, -1.322, 10.614], [-11.294, -1.533, 10.95], [-11.402, -7.887, 10.953], [-4.005, -1.474, 10.92], [-8.473, -3.294, 11.486], [-8.63, -9.556, 11.487], [-8.812, 3.343, 11.515], [-5.852, -9.893, 11.839], [-6.031, 3.235, 11.784], [-5.656, -3.223, 11.837], [-10.987, -5.395, 12.109], [-4.028, 1.026, 11.918], [-3.852, -5.416, 12.036], [-7.243, -12.308, 12.562], [-7.054, 0.447, 12.651], [-6.849, -6.153, 12.577], [-12.842, -5.187, 12.163], [-5.66, 1.638, 12.536], [-5.51, -4.861, 12.618], [-10.738, -1.821, 12.788], [-10.977, -8.033, 12.757], [-3.809, -1.727, 12.794], [-8.84, -5.086, 12.816], [-9.351, -11.271, 12.717], [-9.09, 1.514, 12.808], [-7.278, -1.846, 12.747], [-7.117, -8.321, 12.696], [-7.548, 4.804, 12.6], [-9.223, -0.721, 13.059], [-9.14, -7.29, 13.0], [-2.181, -0.547, 13.239], [-5.071, -8.268, 13.713], [-13.12, -7.757, 13.795], [-5.411, -1.468, 13.778], [-9.494, -3.17, 13.752], [-3.496, 3.244, 13.419], [-2.928, -3.127, 13.703], [-6.963, -3.997, 13.715], [-8.012, -9.985, 13.884], [-7.494, 2.768, 13.769], [-17.428, 0.387, 16.058], [-14.722, -0.764, 16.073], [-12.026, -1.949, 15.894], [-16.579, 3.29, 15.9], [-18.268, -2.525, 15.967], [-15.566, -3.645, 15.973], [-12.873, -4.842, 16.058], [-19.22, -5.268, 16.04], [-16.488, -6.497, 15.998], [-13.72, -7.671, 15.921], [-20.137, -8.022, 15.902], [-17.415, -9.331, 15.862], [-21.93, -4.031, 15.904], [-13.824, 2.069, 15.892], [-18.352, -12.119, 16.029], [-22.883, -6.84, 16.017], [-15.65, 1.209, 15.686], [-12.915, 0.048, 15.79], [-10.19, -1.174, 15.838], [-21.997, -8.798, 15.766], [-16.502, -1.608, 15.848], [-13.797, -2.788, 15.908], [-18.362, 2.432, 15.833], [-17.384, -4.496, 15.776], [-14.667, -5.664, 15.791], [-19.197, -0.385, 15.9], [-18.307, -7.267, 15.866], [-15.58, -8.458, 15.78], [-20.104, -3.263, 15.863], [-19.254, -10.094, 15.828], [-16.518, -11.347, 15.683], [-21.043, -6.038, 15.791], [-18.326, 2.467, 18.026], [-15.616, 1.273, 17.995], [-12.903, 0.057, 18.025], [-10.166, -1.227, 18.012], [-19.233, -0.423, 18.048], [-16.505, -1.649, 18.037], [-13.792, -2.804, 18.036], [-20.151, -3.227, 18.013], [-17.394, -4.456, 18.008], [-14.694, -5.668, 18.018], [-21.061, -6.038, 18.012], [-18.313, -7.317, 18.016], [-15.592, -8.501, 17.969], [-21.965, -8.873, 17.968], [-19.25, -10.074, 17.988], [-16.513, -11.274, 17.976], [-17.417, 0.41, 18.02], [-14.709, -0.779, 18.03], [-11.988, -1.988, 17.981], [-16.518, 3.255, 17.982], [-18.319, -2.443, 17.988], [-15.591, -3.646, 18.018], [-12.876, -4.841, 18.022], [-19.224, -5.263, 18.012], [-16.503, -6.482, 17.997], [-13.782, -7.682, 17.984], [-20.149, -8.065, 17.98], [-17.416, -9.295, 17.965], [-21.956, -4.039, 17.98], [-13.801, 2.052, 17.967], [-18.328, -12.103, 18.006], [-22.876, -6.85, 18.002], [-17.419, 0.411, 20.139], [-14.696, -0.8, 20.139], [-11.973, -2.012, 20.139], [-16.512, 3.239, 20.139], [-18.327, -2.416, 20.139], [-15.604, -3.628, 20.139], [-12.881, -4.839, 20.139], [-19.234, -5.243, 20.139], [-16.512, -6.455, 20.139], [-13.788, -7.666, 20.139], [-20.142, -8.07, 20.139], [-17.419, -9.282, 20.139], [-21.957, -4.031, 20.139], [-13.788, 2.027, 20.139], [-18.327, -12.109, 20.139], [-22.865, -6.859, 20.139], [-15.604, 1.219, 20.139], [-12.881, 0.008, 20.139], [-10.158, -1.204, 20.139], [-21.958, -8.878, 20.139], [-16.512, -1.608, 20.139], [-13.788, -2.82, 20.139], [-18.327, 2.431, 20.139], [-17.419, -4.435, 20.139], [-14.696, -5.647, 20.139], [-19.234, -0.396, 20.139], [-18.327, -7.262, 20.139], [-15.604, -8.474, 20.139], [-20.142, -3.224, 20.139], [-19.234, -10.09, 20.139], [-16.512, -11.302, 20.139], [-21.05, -6.051, 20.139], [-18.327, 2.431, 22.252], [-15.604, 1.219, 22.252], [-12.881, 0.008, 22.252], [-10.158, -1.204, 22.252], [-19.234, -0.396, 22.252], [-16.511, -1.608, 22.252], [-13.788, -2.82, 22.252], [-20.142, -3.224, 22.252], [-17.419, -4.435, 22.252], [-14.696, -5.647, 22.252], [-21.05, -6.051, 22.252], [-18.327, -7.263, 22.252], [-15.604, -8.474, 22.252], [-21.957, -8.878, 22.252], [-19.234, -10.09, 22.252], [-16.511, -11.302, 22.252], [-17.419, 0.411, 22.252], [-14.696, -0.8, 22.252], [-11.973, -2.012, 22.252], [-16.512, 3.239, 22.252], [-18.327, -2.416, 22.252], [-15.604, -3.628, 22.252], [-12.881, -4.839, 22.252], [-19.234, -5.243, 22.252], [-16.512, -6.455, 22.252], [-13.788, -7.666, 22.252], [-20.142, -8.07, 22.252], [-17.419, -9.282, 22.252], [-21.957, -4.031, 22.252], [-13.788, 2.027, 22.252], [-18.327, -12.109, 22.252], [-22.865, -6.859, 22.252]]}, "structure_relaxed_by_DFT": {"cell_angstrom": [[-7.261, 6.462, 0.0], [-7.261, -12.925, 0.0], [0.0, 0.0, 27.752]], "elements": ["F", "F", "F", "F", "F", "F", "F", "F", "F", "F", "F", "F", "Li", "Li", "Li", "Li", "Li", "Li", "Y", "Y", "Y", "Y", "Y", "Y", "F", "F", "F", "F", "F", "F", "F", "F", "F", "F", "F", "F", "F", "F", "F", "F", "F", "F", "F", "F", "F", "F", "F", "F", "Li", "Li", "Li", "Li", "Li", "Li", "Y", "Y", "Y", "Y", "Y", "Y", "F", "F", "F", "F", "F", "F", "F", "F", "F", "F", "F", "F", "F", "F", "F", "F", "F", "F", "F", "F", "F", "F", "F", "F", "Li", "Li", "Li", "Li", "Li", "Li", "Y", "Y", "Y", "Y", "Y", "Y", "F", "F", "F", "F", "F", "F", "F", "F", "F", "F", "F", "F", "Ti", "Ti", "Ti", "Ti", "Ti", "Ti", "Ti", "Ti", "Ti", "Ti", "Ti", "Ti", "Ti", "Ti", "Ti", "Ti", "N", "N", "N", "N", "N", "N", "N", "N", "N", "N", "N", "N", "N", "N", "N", "N", "Ti", "Ti", "Ti", "Ti", "Ti", "Ti", "Ti", "Ti", "Ti", "Ti", "Ti", "Ti", "Ti", "Ti", "Ti", "Ti", "N", "N", "N", "N", "N", "N", "N", "N", "N", "N", "N", "N", "N", "N", "N", "N", "Ti", "Ti", "Ti", "Ti", "Ti", "Ti", "Ti", "Ti", "Ti", "Ti", "Ti", "Ti", "Ti", "Ti", "Ti", "Ti", "N", "N", "N", "N", "N", "N", "N", "N", "N", "N", "N", "N", "N", "N", "N", "N", "Ti", "Ti", "Ti", "Ti", "Ti", "Ti", "Ti", "Ti", "Ti", "Ti", "Ti", "Ti", "Ti", "Ti", "Ti", "Ti", "N", "N", "N", "N", "N", "N", "N", "N", "N", "N", "N", "N", "N", "N", "N", "N"], "positions_angstrom": [[-8.459, -5.653, 5.5], [-1.198, 0.809, 5.5], [-8.459, 0.809, 5.5], [-12.896, -5.433, 5.938], [-5.635, 1.029, 5.938], [-5.635, -5.433, 5.938], [-10.982, -1.295, 5.834], [-10.982, -7.757, 5.834], [-3.721, -1.295, 5.834], [-7.106, -8.415, 6.214], [-7.106, 4.51, 6.214], [-7.106, -1.952, 6.214], [-5.363, -7.232, 6.499], [-12.624, -7.232, 6.499], [-5.363, -0.77, 6.499], [-10.995, -4.193, 6.659], [-3.734, 2.269, 6.659], [-3.734, -4.193, 6.659], [-9.093, -0.933, 6.69], [-9.093, -7.395, 6.69], [-1.832, -0.933, 6.69], [-7.234, -4.217, 6.705], [-7.234, -10.68, 6.705], [-7.234, 2.245, 6.705], [-9.295, -3.234, 6.669], [-9.295, -9.696, 6.669], [-2.033, -3.234, 6.669], [-12.498, -3.502, 7.533], [-5.236, 2.961, 7.533], [-5.236, -3.502, 7.533], [-10.359, -5.683, 7.56], [-3.098, 0.779, 7.56], [-10.359, 0.779, 7.56], [-7.612, -6.054, 7.892], [-7.612, -12.516, 7.892], [-7.612, 0.409, 7.892], [-5.026, -7.472, 8.483], [-12.287, -7.472, 8.483], [-5.026, -1.01, 8.483], [-9.491, -1.293, 8.842], [-9.491, -7.755, 8.842], [-2.23, -1.293, 8.842], [-7.491, -3.393, 8.804], [-7.491, -9.855, 8.804], [-7.491, 3.07, 8.804], [-10.683, -3.844, 9.544], [-3.422, 2.619, 9.544], [-3.422, -3.844, 9.544], [-9.077, -2.888, 9.684], [-9.077, -9.35, 9.684], [-1.815, -2.888, 9.684], [-7.261, -6.119, 9.683], [-7.261, -12.582, 9.683], [-7.261, 0.343, 9.683], [-5.446, -9.35, 9.684], [-5.446, 3.574, 9.684], [-5.446, -2.888, 9.684], [-10.892, -6.119, 9.683], [-3.631, 0.343, 9.683], [-3.631, -6.119, 9.683], [-12.911, -5.198, 9.925], [-5.663, 1.31, 9.75], [-5.656, -5.168, 9.823], [-8.864, -5.761, 10.572], [-1.718, 0.791, 10.621], [-8.904, 0.776, 10.582], [-6.826, -7.819, 10.5], [-6.955, 5.204, 10.519], [-6.876, -1.33, 10.57], [-11.287, -1.543, 10.9], [-11.379, -7.908, 10.893], [-3.992, -1.466, 10.887], [-8.429, -3.315, 11.413], [-8.632, -9.56, 11.442], [-8.749, 3.333, 11.46], [-5.871, -9.936, 11.788], [-6.013, 3.215, 11.722], [-5.64, -3.25, 11.783], [-11.006, -5.449, 12.008], [-4.093, 1.089, 11.885], [-3.855, -5.416, 11.962], [-7.33, -12.294, 12.527], [-7.097, 0.424, 12.598], [-6.831, -6.145, 12.462], [-12.875, -5.239, 12.259], [-5.756, 1.686, 12.647], [-5.478, -4.848, 12.673], [-10.7, -1.852, 12.756], [-11.135, -7.892, 12.772], [-3.798, -1.638, 12.778], [-8.82, -5.105, 12.807], [-9.423, -11.207, 12.731], [-9.107, 1.521, 12.826], [-7.308, -1.877, 12.75], [-7.104, -8.316, 12.672], [-7.59, 4.805, 12.643], [-9.245, -0.718, 12.958], [-9.132, -7.287, 12.893], [-2.234, -0.497, 13.184], [-5.044, -8.246, 13.576], [-12.981, -7.658, 13.496], [-5.407, -1.425, 13.632], [-9.482, -3.144, 13.606], [-3.508, 3.385, 13.415], [-2.899, -3.063, 13.544], [-6.95, -4.006, 13.596], [-7.97, -9.996, 13.771], [-7.411, 2.736, 13.635], [-17.422, 0.366, 15.869], [-14.704, -0.771, 15.898], [-12.016, -1.946, 15.756], [-16.581, 3.32, 15.769], [-18.22, -2.598, 15.743], [-15.572, -3.622, 15.842], [-12.893, -4.776, 15.881], [-19.219, -5.261, 15.868], [-16.486, -6.48, 15.814], [-13.683, -7.684, 15.801], [-20.12, -8.038, 15.768], [-17.394, -9.332, 15.716], [-21.928, -4.031, 15.763], [-13.835, 2.085, 15.752], [-18.35, -12.116, 15.844], [-22.87, -6.83, 15.85], [-15.651, 1.204, 15.508], [-12.905, 0.057, 15.681], [-10.181, -1.176, 15.73], [-21.99, -8.79, 15.587], [-16.499, -1.613, 15.727], [-13.784, -2.79, 15.764], [-18.354, 2.446, 15.702], [-17.364, -4.535, 15.56], [-14.648, -5.668, 15.694], [-19.198, -0.366, 15.758], [-18.295, -7.283, 15.746], [-15.558, -8.455, 15.593], [-20.097, -3.247, 15.72], [-19.252, -10.08, 15.688], [-16.511, -11.354, 15.456], [-21.03, -6.036, 15.686], [-18.316, 2.458, 17.848], [-15.614, 1.292, 17.828], [-12.894, 0.066, 17.872], [-10.145, -1.225, 17.863], [-19.218, -0.414, 17.88], [-16.506, -1.63, 17.877], [-13.78, -2.804, 17.868], [-20.133, -3.208, 17.835], [-17.396, -4.432, 17.807], [-14.675, -5.678, 17.861], [-21.044, -6.042, 17.858], [-18.285, -7.328, 17.852], [-15.572, -8.501, 17.79], [-21.947, -8.885, 17.792], [-19.245, -10.061, 17.811], [-16.515, -11.237, 17.781], [-17.406, 0.415, 17.841], [-14.699, -0.776, 17.861], [-11.976, -1.979, 17.836], [-16.512, 3.267, 17.846], [-18.31, -2.43, 17.831], [-15.583, -3.639, 17.88], [-12.87, -4.832, 17.858], [-19.215, -5.256, 17.85], [-16.492, -6.469, 17.83], [-13.769, -7.675, 17.842], [-20.136, -8.056, 17.836], [-17.408, -9.279, 17.825], [-21.938, -4.036, 17.84], [-13.788, 2.05, 17.834], [-18.319, -12.095, 17.83], [-22.864, -6.838, 17.839], [-17.41, 0.42, 19.979], [-14.687, -0.792, 19.979], [-11.964, -2.004, 19.979], [-16.502, 3.247, 19.979], [-18.318, -2.408, 19.979], [-15.594, -3.619, 19.979], [-12.872, -4.831, 19.979], [-19.225, -5.235, 19.979], [-16.502, -6.446, 19.979], [-13.779, -7.658, 19.979], [-20.133, -8.062, 19.979], [-17.41, -9.274, 19.979], [-21.948, -4.023, 19.979], [-13.779, 2.035, 19.979], [-18.318, -12.101, 19.979], [-22.856, -6.85, 19.979], [-15.594, 1.227, 19.98], [-12.872, 0.016, 19.98], [-10.148, -1.196, 19.98], [-21.948, -8.87, 19.98], [-16.502, -1.6, 19.98], [-13.779, -2.812, 19.98], [-18.318, 2.439, 19.98], [-17.41, -4.427, 19.98], [-14.687, -5.639, 19.98], [-19.225, -0.388, 19.98], [-18.318, -7.254, 19.98], [-15.594, -8.466, 19.98], [-20.133, -3.215, 19.98], [-19.225, -10.082, 19.98], [-16.502, -11.293, 19.98], [-21.04, -6.043, 19.98], [-18.318, 2.439, 22.092], [-15.594, 1.227, 22.092], [-12.872, 0.016, 22.092], [-10.148, -1.196, 22.092], [-19.225, -0.388, 22.092], [-16.502, -1.6, 22.092], [-13.779, -2.812, 22.092], [-20.133, -3.215, 22.092], [-17.41, -4.427, 22.092], [-14.687, -5.639, 22.092], [-21.04, -6.043, 22.092], [-18.318, -7.254, 22.092], [-15.594, -8.466, 22.092], [-21.948, -8.87, 22.092], [-19.225, -10.082, 22.092], [-16.502, -11.293, 22.092], [-17.41, 0.42, 22.092], [-14.687, -0.792, 22.092], [-11.964, -2.004, 22.092], [-16.502, 3.247, 22.092], [-18.318, -2.408, 22.092], [-15.594, -3.619, 22.092], [-12.872, -4.831, 22.092], [-19.225, -5.235, 22.092], [-16.502, -6.446, 22.092], [-13.779, -7.658, 22.092], [-20.133, -8.062, 22.092], [-17.41, -9.274, 22.092], [-21.948, -4.023, 22.092], [-13.779, 2.035, 22.092], [-18.318, -12.101, 22.092], [-22.856, -6.85, 22.092]]}, "run_times": ["search of a film's placings with PET-MAD (236 atoms): 412 s on 16 vCPUs (AMD EPYC).", "r²SCAN+rVV10 relaxation of a slab, 5 runs (108 to 236 atoms): 69 to 1,867 s each on 16 vCPUs (AMD EPYC, Intel Xeon).", "r²SCAN+rVV10 levels of a slab (236 atoms): 188 s on 16 vCPUs (AMD EPYC)."]}